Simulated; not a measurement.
{"material": "amorphous Sb₄₆As₂₁Se₃₃", "family": "infrared chalcogenide glasses", "design": {"base": "Sb", "second": "As", "second_percent": 21, "third": "Se", "third_percent": 33, "fourth": null, "fourth_percent": 0}, "nominal_atomic_percent": {"As": 21.0, "Sb": 46.0, "Se": 33.0}, "method": "One cell of this glass, which learned potentials quenched from the melt and DFT then relaxed. One cell's values scatter about the glass's. The melts were cooled under a load, which was chosen to bring six trial glasses near their measured densities. So fast a quench leaves more disorder than a real glass has, and the composition may really crystallise or unmix. VASP then calculated the cells in r²SCAN+rVV10 at one k-point, without spin. A cell counts as relaxed if no force is over 0.15 eV/Å. A learned potential proposes how the ions follow a strain or a field, and directions in which it slides are pinned. That can leave one cell's modulus a fifth too high. The moduli are Voigt's averages, an upper bound. Neighbours are counted within 0.4 Å of the sum of their covalent radii but not across four-membered rings, and their means are over the atoms. The mean bond length averages each kind of bond's median. The formation energy is from the elements' crystals and molecules, whose runs had their own cutoff and k-meshes, with no correction. The electrons' responses are plain r²SCAN's. The spectrum is of independent electrons on a finer mesh, with the empty bands raised by HSE06's shift. Tauc's line is fitted where α is 100,000 to 400,000 per cm. The index is at 1550 nm, from that spectrum alone. The index leaves out the defects' absorption, below the Tauc gap or under 0.25 eV in r²SCAN. A nearly gapless cell's index can be a fifth from the others'.", "check_against_measurements": {"summary": "Against measurements on chalcogenide films and glasses, this method's mean error, and its root-mean-square error in a change, were: density 3% low and 4% (32 cases, and 1 with no value); Young's modulus 14% low and 20% (32 cases); index 7% high and 11% (18 cases); dielectric constant κ 4% high and 24% (8 cases, and 2 with no value); Tauc gap 22% low and 29% (27 cases). Over amorphous materials of all sorts, they were 1% high and 2% for 50 bond lengths, and 1% high and 13% for 53 coordination numbers. Between like materials the Tauc gap did no better than predicting no change. There were too few cases to judge dielectric constant κ. No formation energy or thermal conductivity was compared.", "properties": {"density": {"bar": "met", "least_change_taken_as_resolved": "10%"}, "Young's modulus": {"bar": "missed, with an error in a change of 20%, against a bar of 13% and 44% for predicting no change", "least_change_taken_as_resolved": "22%"}, "refractive index": {"bar": "missed, with an error in a change of 11%, against a bar of 3.5% and 22% for predicting no change", "least_change_taken_as_resolved": "13%"}, "mean bond length": {"bar": "missed, with an error in a change of 2.7% among films, against a bar of 2% and 22% for predicting no change", "least_change_taken_as_resolved": "4%"}, "mean coordination number": {"bar": "missed, with an error in a change of 13% (15% among films), against a bar of 10% and 69% for predicting no change", "least_change_taken_as_resolved": "17%"}}, "failed": {"Tauc gap, between like materials": "an error in a change of 29%, against a bar of 9% and 24% for predicting no change"}}, "atoms_in_the_cell": {"As": 21, "Sb": 45, "Se": 32}, "density_g_per_cm3": 5.563, "youngs_modulus_gpa": 29.135, "mean_coordination": 2.735, "mean_bond_length_angstrom": 2.693, "formation_energy_ev_per_atom": -0.037, "refractive_index": 4.691, "tauc_gap_ev": 0.698, "bulk_modulus_gpa": 20.063, "shear_modulus_gpa": 11.58, "electronic_dielectric_constant": 17.302, "hse06_gap_between_levels_at_gamma_ev": 0.944, "failures": [], "structure_from_the_learned_potential": {"cubic_cell_side_angstrom": 13.953, "positions_angstrom": {"As": [[7.878, 8.012, 2.038], [9.941, 3.724, 12.126], [1.066, 11.72, 11.243], [8.553, 11.272, 1.574], [11.208, 1.473, 6.676], [2.912, 7.591, 1.871], [6.331, 6.245, 2.779], [9.688, 13.598, 7.324], [6.457, 9.963, 1.632], [3.309, 10.75, 10.966], [9.365, 7.029, 10.183], [8.195, 4.889, 10.798], [9.242, 2.639, 5.602], [1.56, 0.145, 12.0], [2.273, 6.903, 12.449], [7.733, 0.79, 6.326], [5.076, 1.691, 4.467], [6.936, 12.044, 12.22], [3.424, 9.705, 13.168], [2.514, 0.68, 9.786], [7.532, 6.849, 6.639]], "Sb": [[4.826, 9.921, 7.526], [7.603, 13.005, 3.425], [3.722, 3.016, 10.482], [1.375, 4.616, 9.392], [9.885, 4.994, 1.257], [7.873, 11.545, 9.68], [12.59, 2.274, 0.307], [12.044, 0.184, 4.494], [4.76, 13.024, 11.056], [12.331, 5.745, 4.245], [13.232, 9.1, 11.004], [5.981, 6.468, 8.86], [9.595, 1.556, 3.141], [0.659, 4.724, 12.164], [12.871, 11.736, 5.833], [10.12, 7.217, 7.536], [6.9, 9.247, 5.519], [0.573, 1.458, 3.862], [11.34, 12.559, 11.808], [4.062, 5.155, 5.471], [13.726, 11.779, 0.26], [4.118, 13.756, 2.802], [9.247, 0.167, 10.54], [4.958, 3.055, 0.247], [6.944, 1.662, 8.759], [6.107, 9.597, 12.979], [9.996, 11.649, 5.453], [0.301, 2.01, 8.887], [11.13, 8.339, 0.144], [10.412, 9.658, 2.72], [8.12, 6.739, 13.613], [2.507, 11.303, 1.239], [1.078, 9.253, 2.809], [8.533, 1.563, 13.013], [13.069, 6.202, 8.566], [1.559, 5.289, 2.278], [3.434, 0.752, 6.415], [4.467, 7.619, 4.015], [11.796, 6.473, 11.155], [1.226, 11.851, 8.571], [7.008, 4.855, 4.966], [5.336, 5.932, 0.109], [9.624, 10.488, 12.822], [11.024, 2.494, 9.998], [0.801, 7.93, 6.446]], "Se": [[3.962, 3.421, 3.251], [3.848, 7.075, 7.597], [11.339, 4.853, 7.168], [8.445, 3.785, 8.612], [12.483, 8.233, 5.168], [4.346, 6.093, 11.536], [1.526, 2.5, 6.47], [5.959, 2.379, 11.788], [6.399, 13.925, 1.328], [2.194, 9.777, 5.154], [12.297, 11.583, 2.49], [13.129, 6.166, 1.706], [5.304, 12.05, 4.395], [12.946, 1.493, 11.468], [1.861, 13.258, 4.614], [10.57, 10.346, 10.333], [12.965, 13.129, 8.1], [3.565, 13.709, 13.292], [13.612, 9.687, 8.251], [10.69, 0.447, 0.27], [13.663, 9.005, 13.818], [4.83, 2.983, 7.944], [1.221, 5.528, 4.843], [9.801, 6.194, 3.619], [2.438, 3.034, 13.175], [7.998, 3.275, 1.77], [6.238, 9.005, 9.538], [5.818, 12.394, 8.203], [8.887, 10.039, 7.156], [11.747, 3.031, 2.884], [1.571, 7.903, 10.404], [0.396, 0.572, 1.227]]}}, "structure_relaxed_by_dft": {"cubic_cell_side_angstrom": 14.194, "positions_angstrom": {"As": [[7.989, 8.088, 1.901], [10.245, 3.719, 12.277], [1.152, 11.872, 11.521], [8.677, 11.485, 1.606], [11.351, 1.504, 6.683], [2.915, 7.674, 1.958], [6.432, 6.353, 2.732], [9.817, 13.887, 7.405], [6.614, 10.128, 1.632], [3.394, 10.918, 11.228], [9.612, 7.053, 10.367], [8.466, 4.87, 10.957], [9.399, 2.746, 5.668], [1.598, 0.109, 12.142], [2.289, 7.062, 12.624], [7.857, 0.898, 6.415], [5.113, 1.663, 4.677], [6.989, 12.385, 12.466], [3.494, 9.917, 13.48], [2.585, 0.592, 9.9], [7.792, 6.978, 6.751]], "Sb": [[5.061, 10.102, 7.641], [7.672, 13.188, 3.464], [3.792, 2.911, 10.588], [1.555, 4.684, 9.522], [10.091, 5.147, 1.188], [7.949, 11.873, 9.927], [12.681, 2.197, 0.236], [12.154, 0.147, 4.532], [4.806, 13.24, 11.292], [12.501, 5.747, 4.369], [13.381, 9.238, 11.207], [6.19, 6.72, 8.972], [9.604, 1.739, 3.134], [0.746, 4.86, 12.294], [13.009, 12.061, 6.046], [10.388, 7.266, 7.737], [7.211, 9.386, 5.703], [0.433, 1.427, 3.794], [11.607, 12.626, 11.801], [4.304, 5.285, 5.568], [13.886, 11.852, 0.284], [4.268, 14.163, 2.754], [9.48, 0.148, 10.736], [4.86, 3.22, 0.119], [7.096, 1.722, 8.884], [6.187, 9.897, 13.195], [10.143, 11.903, 5.589], [0.449, 2.07, 8.956], [11.305, 8.543, 0.207], [10.586, 9.862, 2.748], [8.151, 6.777, 13.74], [2.446, 11.494, 1.329], [1.119, 9.396, 2.913], [8.746, 1.609, 13.18], [13.431, 6.304, 8.817], [1.617, 5.372, 2.565], [3.325, 0.452, 6.337], [4.598, 7.755, 4.015], [12.028, 6.584, 11.372], [1.021, 11.936, 8.817], [7.217, 5.056, 4.967], [5.336, 6.102, 14.16], [9.845, 10.676, 13.063], [11.32, 2.427, 10.177], [0.803, 8.005, 6.529]], "Se": [[4.043, 3.497, 3.538], [4.104, 7.444, 7.708], [11.621, 4.92, 7.521], [8.694, 3.793, 8.765], [12.701, 8.241, 5.281], [4.341, 6.208, 11.654], [1.653, 2.415, 6.561], [5.996, 2.476, 12.041], [6.554, 0.122, 1.408], [2.236, 9.862, 5.284], [12.425, 11.779, 2.517], [13.42, 6.148, 1.886], [5.295, 12.226, 4.231], [13.173, 1.42, 11.702], [1.791, 13.459, 4.471], [10.709, 10.405, 10.544], [13.063, 13.349, 8.383], [3.577, 13.995, 13.462], [13.668, 9.801, 8.528], [10.769, 0.419, 0.288], [13.852, 9.159, 0.024], [4.905, 3.02, 8.2], [1.266, 5.619, 5.147], [10.132, 6.512, 3.463], [2.268, 3.25, 13.703], [8.161, 3.477, 1.707], [6.48, 9.238, 9.694], [6.068, 12.72, 8.353], [9.114, 10.245, 7.306], [11.815, 3.069, 2.846], [1.511, 8.058, 10.589], [0.26, 0.513, 1.254]]}}, "run_times": ["melt and quench on a learned NEP in LAMMPS, and an anneal on PET-MAD-S 1.6, 6 runs (98 to 102 atoms): 1,358 to 1,856 s each on 4 vCPUs (AMD EPYC).", "r²SCAN+rVV10 relaxation in VASP, 6 runs (98 to 102 atoms): 456 to 1,212 s each on 16 vCPUs (AMD EPYC).", "r²SCAN response to a field in VASP, 2 runs (98 to 102 atoms): 1,421 to 4,073 s each on 16 vCPUs (Intel Xeon).", "r²SCAN+rVV10 force constants in VASP (98 atoms): 621 s on 16 vCPUs (AMD EPYC).", "r²SCAN+rVV10 elastic constants in VASP, 6 runs (98 to 102 atoms): 713 to 1,112 s each on 16 vCPUs (AMD EPYC, Intel Xeon).", "HSE06 levels in VASP, 4 runs (98 to 102 atoms): 173 to 434 s each on 16 vCPUs (AMD EPYC, Intel Xeon).", "r²SCAN optical spectrum in VASP, 4 runs (98 to 102 atoms): 353 to 496 s each on 16 vCPUs (AMD EPYC, Intel Xeon).", "r²SCAN response to a field in VASP, with no result, 2 runs: 5,598 to 15,073 s each on 16 vCPUs (AMD EPYC)."]}